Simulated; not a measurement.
{"formula": "Mg2Cd3Se5", "space_group": "I-4m2", "property": "shifts of the vibrations at Γ with pressure", "method": {"name": "harmonic modes at Γ, from force constants by displacements in r²SCAN+rVV10, in cells with 2% less and more volume, with the shape and atoms relaxed", "program": "The DFT code, with our own scripts for the modes and their slopes", "known_error": "In our tests on 14 insulators without moments, half of 62 measured slopes, all under 10 cm⁻¹ per GPa, were met within 0.4, and nine in ten within 1.1."}, "notes": ["A Grüneisen parameter is −d ln ν/d ln V, and a slope is that times the frequency over the bulk modulus, both at zero pressure and 0 K.", "Under 50 cm⁻¹ neither a Grüneisen parameter nor a slope counts as a value, since a small error in the forces can change them much.", "In our tests, two codes' Grüneisen parameters differed by up to 0.15 for lines above 170 cm⁻¹, and mostly by up to 0.4 for those from 90 to 150, and none under 90 was compared. For a line near 90 cm⁻¹ that pressure softens fast, they were −5.9 and −4.4.", "Polar modes are taken at their transverse frequencies.", "The remaining notes are on the crystal's structure and ground state.", "The gap in r²SCAN+rVV10 is typically 20 to 30% too narrow, by our tests."], "values": {"highest_mode_slope_cm-1_per_GPa": 6.1, "highest_mode_gruneisen_parameter": 1.01, "least_gruneisen_parameter_of_modes_from_50_cm-1": -2.1, "modes": [{"frequency_cm-1": 36, "symmetry": "E", "allowed_in": "Raman and infrared", "gruneisen_parameter": null, "slope_cm-1_per_GPa": null, "kinetic_energy_and_motion": "Cd 64%, Se 35%"}, {"frequency_cm-1": 38, "symmetry": "E", "allowed_in": "Raman and infrared", "gruneisen_parameter": null, "slope_cm-1_per_GPa": null, "kinetic_energy_and_motion": "Cd 63%, Se 35%"}, {"frequency_cm-1": 59, "symmetry": "E", "allowed_in": "Raman and infrared", "gruneisen_parameter": -1.9, "slope_cm-1_per_GPa": -2.1, "kinetic_energy_and_motion": "Se 67%, Mg 21%"}, {"frequency_cm-1": 60, "symmetry": "E", "allowed_in": "Raman and infrared", "gruneisen_parameter": -2.1, "slope_cm-1_per_GPa": -2.4, "kinetic_energy_and_motion": "Se 61%, Cd 21%, Mg 19%"}, {"frequency_cm-1": 70, "symmetry": "B2", "allowed_in": "Raman and infrared", "gruneisen_parameter": 1.2, "slope_cm-1_per_GPa": 1.6, "kinetic_energy_and_motion": "Cd 58%, Se 41%"}, {"frequency_cm-1": 87, "symmetry": "A1", "allowed_in": "Raman", "gruneisen_parameter": 1.3, "slope_cm-1_per_GPa": 2.1, "kinetic_energy_and_motion": "Se 54%, Cd 38%"}, {"frequency_cm-1": 147, "symmetry": "A1", "allowed_in": "Raman", "gruneisen_parameter": 1.2, "slope_cm-1_per_GPa": 3.4, "kinetic_energy_and_motion": "Se 61%, Cd 32%"}, {"frequency_cm-1": 150, "symmetry": "B2", "allowed_in": "Raman and infrared", "gruneisen_parameter": 1.4, "slope_cm-1_per_GPa": 3.9, "kinetic_energy_and_motion": "Se 60%, Cd 37%; stretches Cd–Se"}, {"frequency_cm-1": 171, "symmetry": "E", "allowed_in": "Raman and infrared", "gruneisen_parameter": 1.73, "slope_cm-1_per_GPa": 5.6, "kinetic_energy_and_motion": "Se 65%, Cd 35%; stretches Cd–Se"}, {"frequency_cm-1": 174, "symmetry": "E", "allowed_in": "Raman and infrared", "gruneisen_parameter": 1.75, "slope_cm-1_per_GPa": 5.8, "kinetic_energy_and_motion": "Se 68%, Cd 32%; stretches Cd–Se"}, {"frequency_cm-1": 180, "symmetry": "E", "allowed_in": "Raman and infrared", "gruneisen_parameter": 1.77, "slope_cm-1_per_GPa": 6.1, "kinetic_energy_and_motion": "Se 70%, Cd 30%; stretches Cd–Se"}, {"frequency_cm-1": 181, "symmetry": "B2", "allowed_in": "Raman and infrared", "gruneisen_parameter": 1.39, "slope_cm-1_per_GPa": 4.8, "kinetic_energy_and_motion": "Se 78%, Cd 21%; stretches Cd–Se"}, {"frequency_cm-1": 186, "symmetry": "A1", "allowed_in": "Raman", "gruneisen_parameter": 1.16, "slope_cm-1_per_GPa": 4.1, "kinetic_energy_and_motion": "Se 69%, Cd 31%; stretches Cd–Se"}, {"frequency_cm-1": 201, "symmetry": "B2", "allowed_in": "Raman and infrared", "gruneisen_parameter": 1.15, "slope_cm-1_per_GPa": 4.4, "kinetic_energy_and_motion": "Se 59%, Cd 40%; stretches Cd–Se"}, {"frequency_cm-1": 279, "symmetry": "E", "allowed_in": "Raman and infrared", "gruneisen_parameter": 1.93, "slope_cm-1_per_GPa": 10.2, "kinetic_energy_and_motion": "Mg 76%, Se 24%; stretches Mg–Se"}, {"frequency_cm-1": 280, "symmetry": "E", "allowed_in": "Raman and infrared", "gruneisen_parameter": 1.92, "slope_cm-1_per_GPa": 10.2, "kinetic_energy_and_motion": "Mg 76%, Se 24%; stretches Mg–Se"}, {"frequency_cm-1": 293, "symmetry": "B2", "allowed_in": "Raman and infrared", "gruneisen_parameter": 1.17, "slope_cm-1_per_GPa": 6.5, "kinetic_energy_and_motion": "Mg 87%; stretches Mg–Se"}, {"frequency_cm-1": 320, "symmetry": "A1", "allowed_in": "Raman", "gruneisen_parameter": 1.01, "slope_cm-1_per_GPa": 6.1, "kinetic_energy_and_motion": "Mg 84%, Se 16%; stretches Mg–Se"}], "bulk_modulus_GPa": 53, "percent_change_of_axes_for_1_percent_of_volume": {"a": 0.32, "c": 0.36}}, "structure": {"cell": {"a": 4.272, "c": 30.034}, "sites": [["Mg", "4e", 0, 0, 0.4008], ["Cd", "2a", 0, 0, 0], ["Cd", "4e", 0, 0, 0.1984], ["Se", "2c", 0, 0.5, 0.25], ["Se", "4f", 0, 0.5, 0.0518], ["Se", "4f", 0, 0.5, 0.6466]], "relaxed_in": "r²SCAN+rVV10", "starting_structure": "a calculated one, made by putting other elements into a structure from the Materials Project or the Crystallography Open Database and relaxing it with the learned potential PET-OMat"}, "ground_state": {"method": "r²SCAN+rVV10", "program": "dft", "energy_above_hull_meV_per_atom": 12, "magnetic_order": "none"}, "notes_on_the_results": {"notes": ["A separate calculation of its harmonic spectrum, by frozen waves, found no imaginary mode at its own wavevectors."]}, "run_times": {"this_property": ["r²SCAN+rVV10 relaxation in a fixed cell, 5 runs (10 atoms, 144 k-points): from 10 s (1 step) to 19 s (3 steps) on 16 vCPUs (AMD EPYC), summing to 72 s.", "r²SCAN+rVV10 finite-difference Γ-point phonons with their ground state, 3 runs (10 atoms, 81 k-points): 87 to 99 s each on 16 vCPUs (AMD EPYC), summing to 4.7 min.", "Together these used 94 vCPU-minutes."]}}